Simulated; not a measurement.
{"formula": "SrPb2P2", "space_group": "R-3m", "property": "orbital make-up of the electronic states", "method": {"name": "r²SCAN+rVV10, with Löwdin's projections of the states", "program": "our DFT code", "known_error": "In our tests on 61 crystals, our DFT code and VASP agreed within 0.05 eV on a centre and 1 point on a share nine times in ten, but another choice of orbitals often changes a share by 10 to 60% of itself, and typically moves a centre by 0.1 eV, or by 0.3 for an early metal's d and 0.7 for a metal's p."}, "notes": ["Our DFT code projects the states on free atoms' orbitals, made orthogonal by Löwdin's method, and our own script averages over energy, so counts and shares are approximate.", "A shell's centre is the mean energy of the middle 80% of its filled states, over all its element's atoms, and its marks are the means around their 10% and 90% points. Its count includes its share of the bonds, so a formally empty shell has one too.", "Energies are from the valence-band top, and states are counted down to −17 eV. A shell may have gaps between its marks, so its centre is a mean and needn't be a level. Weight in a distant band can pull a mark far out, and the centre too.", "The shares of the highest filled and the lowest empty state are means over any states that are degenerate with them. Those within 0.3 eV can differ, since a flatter band nearby can outweigh that state.", "The rest of the states lies in shells that aren't named, such as most elements' outer s, or in no orbital, as between the atoms. Most metals' empty p shells aren't projected on, so their neighbours' counts and shares take in part of that weight.", "The empty d shell of Sr is projected on for the shares, and not for the counts.", "The d shell of Sr is wide enough to take in part of the neighbours' states, so its weight in the filled states can be too high.", "These states are calculated without spin–orbit coupling, which would split Pb 6p, and could mix or swap the make-up of the band edges.", "The remaining notes are on the crystal's structure and ground state.", "The ground state's two gaps alone don't show whether spin–orbit coupling has inverted the bands.", "Without spin–orbit coupling, the gap in r²SCAN+rVV10 of a compound of Pb, Bi or Po can be far wider than the real one, as it is in PbTe and Bi₂Te₃.", "With spin–orbit coupling a gap in r²SCAN+rVV10 is usually too narrow, unless the bands are inverted, so it needn't be nearer the real one than the gap without."], "structure": {"cell": {"a": 4.175, "c": 28.167}, "sites": [["Sr", "3a", 0, 0, 0], ["Pb", "6c", 0, 0, 0.2166], ["P", "6c", 0, 0, 0.4006]], "relaxed_in": "r²SCAN+rVV10", "starting_structure": "a calculated one from the Alexandria database"}, "values": {"filled_shells": {"Pb 6s": {"electrons_per_atom": 1.8, "centre_eV": -8.44, "lower_mark_eV": -11.6, "upper_mark_eV": -3.2}, "Pb 6p": {"electrons_per_atom": 2.0, "centre_eV": null, "lower_mark_eV": null, "upper_mark_eV": -1.8}, "P 3p": {"electrons_per_atom": 4.1, "centre_eV": -2.74, "lower_mark_eV": -5.7, "upper_mark_eV": -1.4}}, "shares_within_0.3_eV_of_the_valence_band_top_percent": {"P 3p": 69, "Pb 6s": 16, "Sr 4d": 5, "Pb 6p": 5, "the rest": 5}, "shares_within_0.3_eV_of_the_conduction_band_bottom_percent": {"Pb 6p": 40, "P 3p": 21, "Pb 6s": 12, "Sr 4d": 4, "the rest": 22}, "shares_of_the_highest_filled_state_percent": {"P 3p": 78, "Pb 6s": 17, "the rest": 5}, "shares_of_the_lowest_empty_state_percent": {"Pb 6p": 54, "Pb 6s": 14, "P 3p": 4, "Sr 4d": 1, "the rest": 28}}, "ground_state": {"method": "r²SCAN+rVV10", "program": "our DFT code", "energy_above_hull_meV_per_atom": 0, "magnetic_order": "none"}, "notes_on_the_results": {"notes": ["Part of Pb 6p lies far down, among the s bands, which pull its lower mark down to −10.2 eV, and can pull its centre too, which comes out at −3.82 eV, so neither is given as a value."]}, "run_times": {"this_property": ["Our DFT code, r²SCAN+rVV10 single point with density of states, 2 runs (5 atoms, 8×8×8 k-mesh, 16×16×16 k-mesh for the density of states): 20 to 33 s each on 16 vCPUs.", "Of these, the runs added for the analysis of the shells (methods run: r²SCAN+rVV10) used 8.8 vCPU-minutes.", "Of these, the runs added for the analysis of the band edges (methods run: r²SCAN+rVV10) used 5.3 vCPU-minutes.", "A calculation may also rest on runs that weren't added for it."]}}